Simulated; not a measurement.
{"formula": "ZnSe", "space_group": "F-43m", "property": "the elastic constants, and the bulk, shear and Young's moduli, in a hybrid", "method": {"name": "small strains in a hybrid, starting from the crystal as relaxed in r²SCANh", "program": "dft", "run_in": "r²SCANh", "as_run": ["The DFT code strained the relaxed crystal in r²SCANh. Its stresses are corrected for a coarse k-mesh by runs of r²SCAN."], "in_general": "The crystal is strained slightly along each independent direction, in the hybrid that relaxed it and its own magnetic order. Each cell's atoms are relaxed on a coarse k-mesh, and r²SCAN's change of stress on a fine one corrects for that, except in a magnetic or correlated insulator, or where a strain nearly closes r²SCAN's gap. The moduli are Hill's means at 0 K. The DFT code relaxes the crystal and each strained cell's atoms, and gives the stresses. Our own scripts combine them and fit the constants."}, "notes": ["The DFT code strained the relaxed crystal in r²SCANh. Its stresses are corrected for a coarse k-mesh by runs of r²SCAN."], "structure": {"cell": {"a": 5.666}, "sites": [["Zn", "4a", 0, 0, 0], ["Se", "4c", 0.25, 0.25, 0.25]], "relaxed_in": "r²SCANh", "starting_structure": "a measured one from the Crystallography Open Database"}, "values": {"bulk_modulus_in_GPa": 66, "shear_modulus_in_GPa": 30, "Young's_modulus_in_GPa": 79}, "notes_on_the_results": {"notes": ["Elastic constants in GPa (atoms relaxed under strains of about 1%): C₁₁ = 91.2, C₁₂ = 53.3, C₄₄ = 41.9.", "A polycrystal, by Hill's mean: bulk modulus 65.9 GPa, shear modulus 30.5 GPa, Young's modulus 79.2 GPa, Poisson's ratio 0.30.", "Held at the hybrid's lattice and not its own, and with its atoms relaxed, r²SCAN gives a bulk modulus of 65.2 GPa and a shear modulus of 30.1 GPa."]}, "run_times": {"this_calculation": ["r²SCAN relaxation in a fixed cell for the elastic constants, 3 runs (2 atoms, 7×7×7 k-mesh): from 2 s (1 step) to 12 s (3 steps) on 4 vCPUs, summing to 20 s.", "r²SCANh relaxation in a fixed cell for the elastic constants, 2 runs (2 atoms, 5×5×5 k-mesh, 1 step): 8 to 10 s each on 16 vCPUs (AMD EPYC).", "r²SCAN single point for the elastic constants, 4 runs (2 atoms): from 1 s (5×5×5 k-mesh) to 2 s (7×7×7 k-mesh) on 4 vCPUs (AMD EPYC), summing to 6 s.", "Together these used 6.5 vCPU-minutes."]}}